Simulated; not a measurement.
{"formula": "GaS", "space_group": "R-3m", "property": "orbital make-up of the electronic states", "method": {"name": "r²SCAN+rVV10, with Löwdin's projections of the states", "program": "our DFT code", "known_error": "In our tests on 61 crystals, our DFT code and VASP agreed within 0.05 eV on a centre and 1 point on a share nine times in ten, but another choice of orbitals often changes a share by 10 to 60% of itself, and typically moves a centre by 0.1 eV, or by 0.3 for an early metal's d and 0.7 for a metal's p."}, "notes": ["Our DFT code projects the states on free atoms' orbitals, made orthogonal by Löwdin's method, and our own script averages over energy, so counts and shares are approximate.", "A shell's centre is the mean energy of the middle 80% of its filled states, over all its element's atoms, and its marks are the means around their 10% and 90% points. Its count includes its share of the bonds, so a formally empty shell has one too.", "Energies are from the valence-band top, and states are counted down to −17 eV. A shell may have gaps between its marks, so its centre is a mean and needn't be a level. Weight in a distant band can pull a mark far out, and the centre too.", "The shares of the highest filled and the lowest empty state are means over any states that are degenerate with them. Those within 0.3 eV can differ, since a flatter band nearby can outweigh that state.", "The rest of the states lies in shells that aren't named, such as most elements' outer s, or in no orbital, as between the atoms.", "The remaining notes are on the crystal's structure and ground state.", "A real form can lie above another if it is made at high pressure or temperature. DFT can also misrank two forms, as r²SCAN puts rutile above anatase, and hcp Co above bcc.", "The gap in r²SCAN+rVV10 is typically 20 to 30% too narrow, by our tests."], "values": {"filled_shells": {"Ga 4s": {"electrons_per_atom": 1.0, "centre_eV": -7.01, "lower_mark_eV": -13.2, "upper_mark_eV": -2.7}, "Ga 4p": {"electrons_per_atom": 1.8, "centre_eV": null, "lower_mark_eV": null, "upper_mark_eV": -1.6}, "S 3p": {"electrons_per_atom": 4.5, "centre_eV": -3.5, "lower_mark_eV": -6.7, "upper_mark_eV": -1.5}}, "shares_within_0.3_eV_of_the_valence_band_top_percent": {"S 3p": 73, "Ga 4p": 18, "Ga 4s": 6, "the rest": 3}, "shares_within_0.3_eV_of_the_conduction_band_bottom_percent": {"Ga 4p": 49, "S 3p": 22, "Ga 4s": 11, "the rest": 18}, "shares_of_the_highest_filled_state_percent": {"S 3p": 76, "Ga 4p": 16, "Ga 4s": 6, "the rest": 3}, "shares_of_the_lowest_empty_state_percent": {"Ga 4p": 58, "S 3p": 22, "the rest": 20}}, "structure": {"cell": {"a": 3.588, "c": 23.256}, "sites": [["Ga", "6c", 0, 0, 0.0523], ["S", "6c", 0, 0, 0.2351]], "relaxed_in": "r²SCAN+rVV10", "starting_structure": "a calculated one from the Materials Project"}, "ground_state": {"method": "r²SCAN+rVV10", "program": "our DFT code", "energy_above_hull_meV_per_atom": 6, "magnetic_order": "none"}, "notes_on_the_results": {"notes": ["Part of Ga 4p lies far down, among the s bands, which pull its lower mark down to −13.7 eV, and can pull its centre too, which comes out at −5.40 eV, so neither is given as a value.", "The remaining notes are on the crystal's structure and ground state.", "The crystal lies 6 meV per atom above another structure of this formula, a measured one (COD 9008966) in space group P6_3/mmc."]}, "run_times": {"this_property": ["Our DFT code, r²SCAN+rVV10 single point with density of states (4 atoms, 8×8×8 k-mesh, 18×18×18 k-mesh for the density of states): 10 s on 16 vCPUs (AMD EPYC)."]}}